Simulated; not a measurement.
{"formula": "Sc2SiTe", "space_group": "R-3m", "property": "relaxed structure and formation energy", "method": {"name": "r²SCAN", "program": "dft", "known_error": "On compounds other than oxides and halides in our tests, it missed measured formation enthalpies by 0.06 eV per atom and volumes by 1.6% on average. Its competing phases and elements may have used any of our builds. Put on one zero, their energies agreed within 0.13 meV per atom in nine of ten, but about one magnetic run in fifty ended in another state."}, "notes": ["A learned potential took the relaxation's first steps, and DFT finished it. No distortion of lower symmetry was looked for, except any that an order of spins or orbitals brings, so the crystal may be unstable against one.", "The values with spin–orbit coupling rest on a further run, with no atom moved. All the others leave it out.", "The hull is built from a list of measured and predicted phases of these elements, in the same method. Most of those were relaxed by a learned potential and then loosely by DFT, which in a few left the potential's cell as it was.", "In our tests the cohesive energies of 22 transition metals missed by 0.4 eV per atom on average, and a compound carries its elements' errors in proportion.", "The states at the Fermi level are averaged over about 0.1 eV.", "The formation energy is relative to hcp Sc (ferromagnetic in r²SCAN, unlike the real metal; the moments lower that metal by about 40 meV per Sc atom), diamond Si and trigonal Te.", "Our list of phases has no other structure of this formula, so none was compared."], "structure": {"cell": {"a": 3.994, "c": 20.122}, "sites": [["Sc", "6c", 0, 0, 0.2613], ["Si", "3a", 0, 0, 0], ["Te", "3b", 0, 0, 0.5]], "relaxed_in": "r²SCAN", "before_relaxation": {"source": "a calculated one from the Alexandria database", "space_group": "R-3m", "cell": {"a": 3.981, "c": 20.146}, "sites": [["Sc", "6c", 0, 0, 0.2612], ["Si", "3a", 0, 0, 0], ["Te", "3b", 0, 0, 0.5]]}}, "values": {"formation_energy_eV_per_atom": -1.072, "energy_above_hull_meV_per_atom": 45, "cohesive_energy_eV_per_atom": 4.82, "band_gap_eV": 0.0, "states_at_fermi_level_per_eV_per_atom": 0.15, "unenhanced_sommerfeld_coefficient_mJ_per_K2_per_mol_of_atoms": 0.35, "density_g_per_cm3": 4.4, "volume_Å3_per_atom": 23.16, "magnetic_order": "none", "formation_energy_with_spin_orbit_eV_per_atom": -1.068, "band_gap_with_spin_orbit_eV": 0.0, "states_at_fermi_level_with_spin_orbit_per_eV_per_atom": 0.15, "dimensions_of_bonding": 3, "is_polar": false, "nearest_neighbours_Å": {"Sc–Si": 2.72, "Sc–Te": 2.99}, "neighbours": {"Sc": "3 Si at 2.72 Å and 3 Te at 2.99 Å", "Si": "6 Sc at 2.72 Å [octahedron, angles 86 to 94°]", "Te": "6 Sc at 2.99 Å [TeSc₆ octahedron, angles 84 to 96°]"}, "shortest_distances_of_other_pairs_Å": {"Sc–Sc": 3.7, "Si–Si": 3.99}, "lowest_mixture_of_other_formulas": [{"formula": "Sc5Te6", "space_group": "P-3m1", "share_of_atoms": 0.458, "formation_energy_eV_per_atom": -1.433, "structure_is_by_analogy": true}, {"formula": "ScSi", "space_group": "Cmcm", "share_of_atoms": 0.375, "formation_energy_eV_per_atom": -0.87, "structure_is_from": "the Materials Project"}, {"formula": "Sc5Si3", "space_group": "P6_3/mcm", "share_of_atoms": 0.167, "formation_energy_eV_per_atom": -0.81, "structure_is_from": "the Materials Project"}], "energy_above_that_mixture_meV_per_atom": 45}, "notes_on_the_results": {"notes": ["Through its 3 Te, Sc shares edges with 3 Sc, and corners with 9 Sc (Sc–Te–Sc 84 to 180°). That count leaves out Si.", "No lower state came from starting with parallel spins.", "Its electrons could fill whole bands, but these overlap the next by at least 1.09 eV."]}, "run_times": {"relaxation_and_ground_state": ["The learned potential PET-MAD, first guess at the structure, which DFT may not use (4 atoms): 12 s on 4 vCPUs (AMD EPYC).", "r²SCAN single point, 4 runs (4 atoms): from 3 s (108 k-points, spin-polarised) to 8 s (392 k-points, spin-polarised, light settings) on 4 vCPUs, summing to 19 s.", "r²SCAN relaxation, 2 runs (4 atoms, 4 steps): 13 s (500 k-points) and 23 s (2,704 k-points) on 4 vCPUs.", "r²SCAN single point with band energies (4 atoms, 500 k-points, bands at 266 k-points): 5 s on 16 vCPUs (AMD EPYC).", "r²SCAN single point with density of states (4 atoms, 1,728 k-points): 5 s on 4 vCPUs (AMD EPYC 9R45).", "r²SCAN+SOC single point with density of states (4 atoms, 1,728 k-points): 13 s on 16 vCPUs (Intel Xeon).", "Together these used 9.6 vCPU-minutes."]}}